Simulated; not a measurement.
{"formula": "NiRh3Al4", "space_group": "P4/mmm", "property": "orbital make-up of the electronic states", "method": {"name": "r²SCAN, with Löwdin's projections of the states", "program": "our DFT code", "known_error": "In our tests on 61 crystals, our DFT code and VASP agreed within 0.05 eV on a centre and 1 point on a share nine times in ten, but another choice of orbitals often changes a share by 10 to 60% of itself, and typically moves a centre by 0.1 eV, or by 0.3 for an early metal's d and 0.7 for a metal's p."}, "notes": ["Our DFT code projects the states on free atoms' orbitals, made orthogonal by Löwdin's method, and our own script averages over energy, so counts and shares are approximate.", "A shell's centre is the mean energy of the middle 80% of its filled states, over all its element's atoms, and its marks are the means around their 10% and 90% points. Its count includes its share of the bonds, so a formally empty shell has one too.", "Energies are from the Fermi level, and states are counted down to −12 eV, or −17 for Al 3p. A shell may have gaps between its marks, so its centre is a mean and needn't be a level. Weight in a distant band can pull a mark far out, and the centre too.", "Densities of states are of both spins, and are converged to about 5%, except beside narrow peaks and in dips. Those at the Fermi level are averaged over about 0.1 eV, so beside a steep edge they take in its tail.", "The rest of the states lies in shells that aren't named, such as most elements' outer s, or in no orbital, as between the atoms. Most metals' empty p shells aren't projected on, so their neighbours' counts and shares take in part of that weight."], "structure": {"cell": {"a": 2.968, "c": 11.682}, "sites": [["Ni", "1a", 0, 0, 0], ["Rh", "1b", 0, 0, 0.5], ["Rh", "2g", 0, 0, 0.244], ["Al", "2h", 0.5, 0.5, 0.1165], ["Al", "2h", 0.5, 0.5, 0.3717]], "relaxed_in": "r²SCAN", "starting_structure": "a calculated one from the Alexandria database"}, "values": {"filled_shells": {"Ni 3d": {"electrons_per_atom": 8.9, "centre_eV": -2.5, "lower_mark_eV": -4.2, "upper_mark_eV": -1.3}, "Rh 4d": {"electrons_per_atom": 8.5, "centre_eV": -3.57, "lower_mark_eV": -6.0, "upper_mark_eV": -1.9}, "Al 3p": {"electrons_per_atom": 2.1, "centre_eV": -4.77, "lower_mark_eV": -8.3, "upper_mark_eV": -1.6}}, "states_at_the_fermi_level_per_eV_per_atom": 0.38, "mean_states_per_eV_per_atom_in_ranges_from_the_fermi_level": {"−1.5 to 0 eV": 0.26, "−0.3 to 0 eV": 0.28, "0 to 0.3 eV": 0.42, "0 to 1.5 eV": 0.38}, "shares_at_the_fermi_level_percent": {"Rh 4d": 43, "Al 3p": 26, "Ni 3d": 23, "the rest": 9}, "states_at_the_fermi_level_per_eV_per_atom_of_its_element": {"Ni 3d": 0.69, "Rh 4d": 0.44, "Al 3p": 0.2}}, "ground_state": {"method": "r²SCAN", "program": "our DFT code", "energy_above_hull_meV_per_atom": 13, "magnetic_order": "none"}, "notes_on_the_results": {"notes": ["Within 1.5 eV of the Fermi level the density of states, per eV and atom and averaged over about 0.1 eV, is highest (0.50) at +0.45 eV. Within 1.5 eV of the Fermi level it is lowest (0.23) at −0.40 eV."]}, "run_times": {"this_property": ["Our DFT code, r²SCAN single point with density of states (8 atoms, 432 k-points, 2,904-point k-mesh for the density of states): 39 s on 4 vCPUs (AMD EPYC)."]}}